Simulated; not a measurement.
{"formula": "Sr2ZnTaO6", "space_group": "C2/m", "property": "plasma frequency and Fermi velocity", "method": {"name": "r²SCAN", "program": "The DFT code and BoltzTraP2 26.3.1", "known_error": "In our tests on 28 metals, its plasma frequencies missed the measured ones by 13% in the median and were mostly too high, most of all in the magnets Fe and FeSn, at 1.7 and 2.6 times the measured."}, "notes": ["BoltzTraP2 interpolated the bands from 1233 irreducible k-points. The sums over the Fermi surface are at 300 K, without spin–orbit coupling. The plasma frequency is Drude's, unscreened. All electrons are taken to have one mean free path λ, which isn't calculated. Correlations that make electrons heavier are left out.", "These are the figures of the magnetic order that is given, and can change much with that order.", "The remaining notes are on the crystal's structure and ground state.", "r²SCAN can give a metal moments that are too large, or that the real one lacks, and can choose the wrong order."], "caution": "The crystal's structure or ground state is in some doubt; see the notes after the results.", "values": {"plasma_frequency_eV": 2.13, "rms_fermi_velocity_1e5_m_per_s": 2.58, "resistivity_times_mean_free_path_1e-16_ohm_m2": 32.3, "lowest_plasma_frequency_eV": 2.05, "highest_plasma_frequency_eV": 2.2, "resistivity_times_mean_free_path_along_best_axis_1e-16_ohm_m2": 30.5, "resistivity_times_mean_free_path_along_worst_axis_1e-16_ohm_m2": 34.9, "spin_polarisation_of_current_percent": -99}, "structure": {"cell": {"a": 9.741, "b": 5.614, "c": 5.667, "beta": 125.6}, "sites": [["Sr", "4i", 0.2507, 0, 0.7537], ["Zn", "2a", 0, 0, 0], ["Ta", "2d", 0, 0.5, 0.5], ["O", "4i", 0.2539, 0, 0.3079], ["O", "8j", 0.0283, 0.2536, 0.7733]], "relaxed_in": "r²SCAN", "starting_structure": "a calculated one from the Open Quantum Materials Database"}, "ground_state": {"method": "r²SCAN", "program": "dft", "energy_above_hull_meV_per_atom": 69, "magnetic_order": "ferromagnetic"}, "notes_on_the_results": {"notes": ["The plasma frequency is 2.20 eV along b, 2.15 at 4° from c and 2.05 at 4° from the normal to the bc plane, with a root mean square of 2.13.", "The resistivity times λ is 30.5 × 10⁻¹⁶ Ω m² along b, 31.7 along c and 34.9 normal to the bc plane, with a harmonic mean of 32.3.", "The mean plasma frequency is 0.17 eV for the majority spin and 2.13 eV for the minority spin, which add in squares. In these sums the two spins have 0.01 and 0.32 states per eV and atom, with root-mean-square velocities of 1.13 and 2.61 × 10⁵ m/s. With one relaxation time, the current's spin polarisation is 99%, in favour of the minority spin.", "The remaining notes are on the crystal's structure and ground state.", "The crystal's carriers and moments are those of holes in its anions' p bands. A functional without exact exchange spreads such holes too far, and so can a hybrid on the same symmetric structure. A real crystal would probably trap them, on single anions or in bonds between two, and not be a magnetic metal."]}, "run_times": {"this_property": ["r²SCAN single point with band energies, 6 runs (10 atoms, 700 k-points, spin-polarised): from 15 s (bands at 616 k-points) to 62 s (bands at 163 k-points) on 16 vCPUs, summing to 3.4 min.", "BoltzTraP2, band interpolation and Boltzmann transport, 3 runs (10 atoms, 10 bands): from 4 s (163 irreducible k-points) to 9 s (1,233 irreducible k-points) on 4 vCPUs (AMD EPYC), summing to 18 s.", "Together these used 56 vCPU-minutes."]}}